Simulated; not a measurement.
{"formula": "NaPt2", "space_group": "Fd-3m", "property": "Bader charges", "method": {"name": "r²SCAN, with Bader's analysis of the density", "program": "our DFT code", "known_error": "In our tests on over 100 crystals, our DFT code's and VASP's mean charges of an element differed by 0.01 e in the median, and by about 0.3 e at most, in perchlorates, where our DFT code's match a calculation with all the electrons."}, "notes": ["A Bader charge is not an oxidation state: in a salt it's usually smaller, and in an alloy it also counts how the atoms share the space.", "Our own script averages the atoms' charges, and gives any maximum of the density on a bond between two like atoms of a non-metal or metalloid to those atoms.", "Electrons between the atoms, as in an electride, count as an atom's unless the density has a maximum there.", "The values leave out spin–orbit coupling."], "structure": {"origin_choice": 2, "cell": {"a": 7.505}, "sites": [["Na", "8a", 0.125, 0.125, 0.125], ["Pt", "16d", 0.5, 0.5, 0.5]], "relaxed_in": "r²SCAN", "starting_structure": "a measured one from the Crystallography Open Database"}, "values": {"mean_charges_e": {"Na": 0.83, "Pt": -0.42}, "mean_basin_volumes_Å3": {"Na": 8.3, "Pt": 22.3}}, "ground_state": {"method": "r²SCAN", "program": "our DFT code", "energy_above_hull_meV_per_atom": 0, "magnetic_order": "none"}, "run_times": {"this_property": ["Our DFT code, r²SCAN single point with Bader charges (6 atoms, 1,024 k-points): 7 s on 4 vCPUs (AMD EPYC)."]}}